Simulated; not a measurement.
{"formula": "C3H4KN7O", "space_group": "P2_1", "property": "electric field gradients and quadrupole couplings", "method": {"name": "r²SCAN+rVV10", "program": "dft", "known_error": "In our tests on 74 crystals, 83 quadrupole couplings of various elements lay typically 10% from the measured ones, and within 25% four times in five, though small ones can be far off."}, "notes": ["The gradients are for atoms at rest. Vzz is the tensor's principal value of largest size. A coupling is the size of eQVzz/h, for the isotope's tabulated quadrupole moment Q (Stone, IAEA, INDC(NDS)-0833, 2021). A site's number counts its element's sites in the structure's order.", "Our tests had no ²H, and no ¹⁴N in a molecule. Where water or a CH₃, NH₃ or NH₄ group turns, a measured coupling is an average, and can be far smaller.", "The remaining notes are on the crystal's structure and ground state.", "The gap in r²SCAN+rVV10 is typically 20 to 30% too narrow, by our tests."], "caution": "Some of these results are doubtful; see the notes after them.", "values": {"sites": {"K": {"Vzz_1e21_V_per_m2": 1.81, "asymmetry": 0.55, "isotope": "39K", "quadrupole_coupling_size_MHz": 2.64, "highest_NQR_line_MHz": 1.38}, "C1": {"Vzz_1e21_V_per_m2": -1.07, "asymmetry": 0.95}, "C2": {"Vzz_1e21_V_per_m2": -2.61, "asymmetry": 0.54}, "C3": {"Vzz_1e21_V_per_m2": -1.32, "asymmetry": 0.82}, "O": {"Vzz_1e21_V_per_m2": -13.2, "asymmetry": 0.88, "isotope": "17O", "quadrupole_coupling_size_MHz": 8.17, "highest_NQR_line_MHz": 2.2}, "N1": {"Vzz_1e21_V_per_m2": -7.83, "asymmetry": 0.69, "Vzz_axis": "at 53° to its shortest bond (to N)", "isotope": "14N", "quadrupole_coupling_size_MHz": 3.87, "highest_NQR_line_MHz": 3.57}, "N2": {"Vzz_1e21_V_per_m2": -8.37, "asymmetry": 0.56, "Vzz_axis": "at 54° to its shortest bond (to N)", "isotope": "14N", "quadrupole_coupling_size_MHz": 4.14, "highest_NQR_line_MHz": 3.68}, "N3": {"Vzz_1e21_V_per_m2": -8.41, "asymmetry": 0.42, "Vzz_axis": "at 64° to its shortest bond (to N)", "isotope": "14N", "quadrupole_coupling_size_MHz": 4.15, "highest_NQR_line_MHz": 3.55}, "N4": {"Vzz_1e21_V_per_m2": -7.83, "asymmetry": 0.5, "Vzz_axis": "at 64° to its shortest bond (to N)", "isotope": "14N", "quadrupole_coupling_size_MHz": 3.87, "highest_NQR_line_MHz": 3.38}, "N5": {"Vzz_1e21_V_per_m2": 5.54, "asymmetry": 0.43, "Vzz_axis": "at 74° to the line to its nearest atom, an H", "isotope": "14N", "quadrupole_coupling_size_MHz": 2.74, "highest_NQR_line_MHz": 2.34}, "N6": {"Vzz_1e21_V_per_m2": -7.38, "asymmetry": 0.19, "Vzz_axis": "at 50° to its shortest bond (to C)", "isotope": "14N", "quadrupole_coupling_size_MHz": 3.65, "highest_NQR_line_MHz": 2.91}, "N7": {"Vzz_1e21_V_per_m2": -8.12, "asymmetry": 0.89, "Vzz_axis": "at 35° to its shortest bond (to C)", "isotope": "14N", "quadrupole_coupling_size_MHz": 4.01, "highest_NQR_line_MHz": 3.9}, "H1": {"Vzz_1e21_V_per_m2": 2.01, "asymmetry": 0.24, "isotope": "2H", "quadrupole_coupling_size_MHz": 0.139, "highest_NQR_line_MHz": 0.113}, "H2": {"Vzz_1e21_V_per_m2": 2.82, "asymmetry": 0.06, "isotope": "2H", "quadrupole_coupling_size_MHz": 0.195, "highest_NQR_line_MHz": 0.149}, "H3": {"Vzz_1e21_V_per_m2": 3.44, "asymmetry": 0.11, "isotope": "2H", "quadrupole_coupling_size_MHz": 0.238, "highest_NQR_line_MHz": 0.185}, "H4": {"Vzz_1e21_V_per_m2": 3.49, "asymmetry": 0.1, "isotope": "2H", "quadrupole_coupling_size_MHz": 0.241, "highest_NQR_line_MHz": 0.187}}}, "structure": {"cell": {"a": 3.61, "b": 12.369, "c": 7.589, "beta": 94.21}, "sites": [["K", "2a", 0.0134, 0, 0.165], ["C", "2a", 0.2068, 0.7942, 0.8429], ["C", "2a", 0.3597, 0.142, 0.8106], ["C", "2a", 0.3934, 0.7506, 0.0027], ["O", "2a", 0.4762, 0.5459, 0.5735], ["N", "2a", 0.038, 0.3092, 0.4167], ["N", "2a", 0.0788, 0.4017, 0.3354], ["N", "2a", 0.0725, 0.895, 0.8292], ["N", "2a", 0.1398, 0.739, 0.6923], ["N", "2a", 0.3669, 0.2399, 0.738], ["N", "2a", 0.4906, 0.6449, 0.024], ["N", "2a", 0.4778, 0.8116, 0.1445], ["H", "2a", 0.2544, 0.2661, 0.6133], ["H", "2a", 0.2491, 0.0714, 0.7418], ["H", "2a", 0.3308, 0.5062, 0.4805], ["H", "2a", 0.3495, 0.6145, 0.5917]], "relaxed_in": "r²SCAN+rVV10", "starting_structure": "a measured one from the Crystallography Open Database"}, "ground_state": {"method": "r²SCAN+rVV10", "program": "dft", "energy_above_hull_meV_per_atom": 187, "magnetic_order": "none"}, "notes_on_the_results": {"notes": ["By Löwdin's projections, N2's p orbital along the axis of Vzz holds 1.46 electrons, and the two across it 1.08 each on average; N3's p orbital along the axis of Vzz holds 1.55 electrons, and the two across it 1.13 each on average; N7's p orbital along the axis of Vzz holds 1.54 electrons, and the two across it 1.14 each on average. These counts move charge from anions to cations, so they compare only between sites with like neighbours, and to about 0.03 electron. In our tests such counts followed large changes of a gradient, but not always those of about 10%.", "Where the asymmetry is near 1, Vzz's sign and axis say little."]}, "run_times": {"this_property": ["r²SCAN+rVV10 single point with electric field gradients (32 atoms, 135 k-points): 17 s on 16 vCPUs (AMD EPYC).", "r²SCAN+rVV10 single point (32 atoms, 135 k-points): 28 s on 16 vCPUs (AMD EPYC).", "Together these used 12 vCPU-minutes."]}}